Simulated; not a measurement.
{"material": "amorphous SiO₂/largely crystalline HfO₂ with an oxide layer of 75% Eu and 25% Rb", "family": "dipole layers between amorphous silica and largely crystalline hafnia", "design": {"dopant": "Rb", "codopant": "Eu", "share": 75}, "added_cations_1e14_per_cm2": {"Eu": 5.44, "Rb": 1.81}, "method": "Learned potentials made this structure. NEP89 quenched the two films, and PET-MAD relaxed them, and then, with every mass set to 25 u, melted the middle of the stack at 5000 K, held it at 3200 K for 4.5 ps, cooled it to 1400 K in 9 ps and then to 100 K, and relaxed it. r²SCAN in VASP at 420 eV (PAW, Γ point, dipole correction) then relaxed it for up to 12 steps, towards 0.12 eV/Å. Atoms tagged 0 stayed where the potentials put them, and those tagged 2 moved as one body. A threshold shift is the vacuum step of a blank, which is the same stack with a layer of HfO₂, less this stack's. The learned potential is poor for open 4f shells, so it melted Y in place of Eu, and only the DFT relaxation tells the two apart. There Eu is trivalent, with its 4f electrons held in the core, so their levels are left out of the gap. Our DFT code has no PAW file of Eu, Gd or Yb with 4f in the core, so VASP calculated these cells. The undoped ones are our DFT code's.", "check_against_measurements": "This method missed its check: for six elements, differences between mean shifts were 0.32 V off, where 0.25 was allowed and predicting no change gives 0.44. That supports a large change's direction, and not its size. The other quantities are unchecked. No measured shift was compared for Eu. No measured shift was compared for Rb.", "limits": "There is no silicon channel, gate metal or fixed charge, and the layer was put at the interface by hand. The potentials have no explicit long-range electrostatics. PET-MAD's energies favour large dipoles more than r²SCAN's do, so it probably exaggerates differences between layers. The slab's free faces can set its gap. The melt's height is fixed by an assumed volume for each oxide, which the added thickness mostly repeats.", "note": "This is one small glass. Its step scatters from glass to glass by 0.6 to 1.2 V, depending on the layer, so only the mean of many is a prediction. A state's shares are of its weight inside VASP's PAW spheres, and another division would give other shares.", "zero_of_the_shifts": "The blank only adds HfO₂ to HfO₂, which should shift nothing, yet its vacuum step lies 0.26 ± 0.05 V from that of the stack with no layer, for an unknown cause. So the zero of these shifts is unsure by about that much, and those from the blank were mostly more negative than the measured ones.", "threshold_shift_of_all_cells_V": {"mean": -0.809, "standard_error": 0.083, "cells": 127, "mean_from_the_stack_with_no_layer": -0.547}, "r2SCAN": {"vacuum_step_hafnia_less_silica_eV": 0.586, "slab_gap_eV": 2.675, "highest_filled_state_shares": {"O": 0.91, "Si": 0.0, "Hf": 0.05, "Eu": 0.03, "Rb": 0.0}, "lowest_empty_state_shares": {"O": 0.59, "Si": 0.39, "Hf": 0.0, "Eu": 0.01, "Rb": 0.0}, "threshold_shift_V": -2.226, "largest_force_left_eV_per_angstrom": 0.119, "dopants": {"Eu": {"effective_coordination_number": 5.2, "oxygen_bond_angstrom": 2.291, "share_of_its_oxygens_on_Si": 0.48, "share_of_its_oxygens_on_Hf": 0.56}, "Rb": {"effective_coordination_number": 5.77, "oxygen_bond_angstrom": 2.952, "share_of_its_oxygens_on_Si": 0.85, "share_of_its_oxygens_on_Hf": 0.15}}, "Si_O_Si_bridges": 42, "oxygens_on_one_Si": 11, "O_O_bonds": 0}, "HSE06_on_that_structure": {"slab_gap_eV": 3.724}, "structure_from_the_learned_potentials": {"cell_angstrom": [10.5, 10.5, 29.0], "elements": "O O Si O Si O Si O O O O Si O Si O O Si O O O O O O Si O O O O Si O O O Si Si Si O O Si O O Si O Si O O Si Si O O Si O Si Si O Si Si O O O O O O O O O O O Si O O Si Si O O Hf Hf O O O Hf Hf O O O O Hf Hf O Hf O Hf Hf O O O O O O O Hf Hf O O O O O O O O O Hf Hf O O O Hf Hf O O Hf O Hf O O O O Hf O Hf Hf O Hf Hf O O O O O Hf O Hf O O O Eu O O O O Eu Eu O Rb Eu Rb O Eu O O O O Eu", "tags": "000011001110110101010000001100001000010110110011101011110100011001001010111221221112122122212111212211112111122112121222212221112221122212121221111111111111111111", "positions_angstrom": [[2.664, 7.051, 7.316], [5.564, 3.476, 7.788], [6.219, 0.589, 6.818], [2.446, 10.055, 8.728], [4.414, 3.997, 11.616], [7.355, 1.415, 13.379], [6.163, 3.412, 6.287], [1.375, 8.033, 5.283], [7.342, 5.718, 14.703], [6.392, 6.731, 9.793], [10.022, 7.958, 12.421], [8.824, 4.387, 7.105], [4.761, 5.588, 11.582], [9.615, 3.902, 12.678], [7.292, 1.156, 7.93], [9.576, 5.396, 12.114], [5.41, 6.345, 5.794], [3.864, 7.138, 9.635], [6.736, 7.254, 5.484], [3.068, 8.49, 13.863], [0.376, 8.959, 7.535], [8.032, 5.595, 7.785], [9.531, 3.603, 8.345], [0.558, 3.048, 8.367], [3.46, 4.846, 8.366], [6.916, 9.828, 6.083], [5.181, 3.332, 12.819], [7.607, 0.986, 10.558], [0.179, 8.973, 5.936], [4.008, 6.889, 5.1], [3.392, 2.081, 8.388], [5.607, 4.732, 5.47], [1.61, 2.636, 11.437], [7.649, 8.38, 6.275], [3.836, 6.4, 8.243], [9.908, 4.815, 5.964], [5.872, 1.86, 5.82], [7.148, 7.152, 14.023], [5.21, 6.528, 7.392], [0.8, 9.07, 10.36], [8.325, 1.437, 12.081], [7.77, 8.082, 7.885], [5.057, 6.905, 10.716], [8.887, 6.935, 10.089], [9.162, 8.438, 5.637], [3.307, 0.58, 7.765], [7.772, 6.794, 8.92], [8.01, 8.31, 14.805], [1.956, 1.117, 11.754], [0.934, 4.253, 5.859], [2.826, 3.702, 11.688], [4.21, 3.451, 8.651], [8.275, 0.741, 9.145], [5.663, 7.886, 14.047], [0.787, 9.675, 8.933], [4.495, 8.693, 13.158], [0.987, 2.714, 5.237], [4.808, 3.364, 10.152], [1.383, 4.032, 7.388], [1.86, 5.415, 5.226], [4.829, 0.07, 7.514], [1.057, 2.904, 9.881], [9.687, 0.106, 9.04], [2.594, 0.757, 6.31], [7.766, 3.491, 6.306], [9.17, 3.728, 14.219], [0.278, 0.039, 5.43], [2.464, 6.873, 5.696], [4.841, 8.212, 11.622], [0.528, 1.597, 7.619], [9.061, 6.9, 11.756], [1.073, 1.298, 6.089], [7.926, 3.174, 16.416], [2.637, 3.034, 19.002], [8.529, 5.148, 19.709], [2.4, 8.676, 23.48], [0.929, 8.678, 22.086], [5.384, 3.328, 15.904], [8.9, 8.687, 21.879], [2.402, 1.674, 23.479], [8.701, 8.761, 19.732], [9.961, 10.41, 20.356], [7.503, 8.47, 17.85], [1.254, 10.427, 23.9], [7.861, 0.188, 16.432], [2.401, 5.172, 23.477], [10.317, 3.425, 22.364], [2.62, 0.123, 19.331], [7.654, 5.177, 23.464], [3.699, 6.924, 23.85], [5.064, 6.926, 22.374], [3.928, 1.591, 19.724], [3.697, 10.425, 23.855], [0.471, 3.577, 16.445], [10.063, 8.856, 18.251], [4.979, 4.988, 18.299], [8.9, 1.676, 21.882], [10.112, 1.824, 18.176], [0.932, 5.174, 22.081], [5.061, 10.426, 22.376], [3.642, 4.964, 19.733], [5.16, 6.954, 16.552], [4.946, 10.376, 20.326], [4.798, 3.397, 20.358], [3.646, 8.68, 21.894], [9.581, 0.515, 12.294], [10.145, 7.058, 20.152], [7.658, 3.298, 19.406], [5.429, 1.659, 18.262], [6.176, 8.677, 22.08], [5.065, 3.425, 22.374], [0.782, 3.571, 18.434], [10.148, 3.46, 20.236], [6.178, 1.674, 22.087], [7.429, 5.408, 17.808], [10.319, 6.926, 22.362], [3.524, 8.93, 19.724], [8.951, 6.929, 23.832], [6.508, 10.424, 23.898], [7.653, 8.677, 23.466], [8.904, 5.178, 21.879], [6.009, 6.88, 18.313], [1.254, 3.426, 23.9], [8.949, 10.429, 23.842], [3.65, 1.673, 21.893], [4.956, 8.83, 18.325], [9.253, 8.933, 16.373], [2.401, 8.039, 18.154], [7.655, 1.675, 23.47], [10.316, 10.429, 22.367], [3.698, 3.421, 23.85], [6.31, 10.306, 17.82], [8.948, 1.62, 19.784], [6.178, 5.177, 22.08], [6.509, 3.429, 23.895], [1.256, 6.923, 23.895], [4.545, 6.874, 20.073], [8.948, 3.428, 23.835], [0.637, 7.05, 18.332], [3.65, 5.172, 21.893], [6.277, 3.52, 17.642], [0.932, 1.677, 22.085], [6.51, 6.928, 23.893], [7.643, 0.105, 19.384], [9.619, 1.791, 16.026], [4.962, 10.223, 13.203], [1.864, 5.45, 18.907], [7.557, 7.075, 12.434], [10.264, 7.084, 16.423], [0.748, 9.69, 12.429], [9.127, 5.117, 16.161], [0.556, 3.218, 12.518], [4.625, 0.564, 10.789], [6.65, 10.163, 14.547], [3.096, 2.47, 14.754], [7.521, 6.924, 19.936], [3.795, 8.409, 16.268], [10.363, 10.252, 15.447], [5.176, 10.122, 16.1], [8.564, 3.022, 11.77], [9.94, 5.205, 18.271], [6.751, 3.542, 14.322]]}, "structure_after_r2SCAN": {"cell_angstrom": [10.5, 10.5, 29.0], "elements": "O O Si O Si O Si O O O O Si O Si O O Si O O O O O O Si O O O O Si O O O Si Si Si O O Si O O Si O Si O O Si Si O O Si O Si Si O Si Si O O O O O O O O O O O Si O O Si Si O O Hf Hf O O O Hf Hf O O O O Hf Hf O Hf O Hf Hf O O O O O O O Hf Hf O O O O O O O O O Hf Hf O O O Hf Hf O O Hf O Hf O O O O Hf O Hf Hf O Hf Hf O O O O O Hf O Hf O O O Eu O O O O Eu Eu O Rb Eu Rb O Eu O O O O Eu", "tags": "000011001110110101010000001100001000010110110011101011110100011001001010111221221112122122212111212211112111122112121222212221112221122212121221111111111111111111", "positions_angstrom": [[2.664, 7.051, 7.316], [5.564, 3.476, 7.788], [6.219, 0.589, 6.818], [2.446, 10.055, 8.728], [4.385, 4.011, 11.585], [7.331, 1.387, 13.256], [6.163, 3.412, 6.287], [1.375, 8.033, 5.283], [7.304, 5.629, 14.564], [6.408, 6.696, 9.759], [10.095, 7.808, 12.435], [8.824, 4.387, 7.105], [4.801, 5.589, 11.583], [9.607, 3.816, 12.572], [7.292, 1.156, 7.93], [9.497, 5.3, 11.996], [5.41, 6.345, 5.794], [3.878, 7.123, 9.637], [6.736, 7.254, 5.484], [3.031, 8.433, 13.683], [0.376, 8.959, 7.535], [8.032, 5.595, 7.785], [9.531, 3.603, 8.345], [0.558, 3.048, 8.367], [3.46, 4.846, 8.366], [6.916, 9.828, 6.083], [5.057, 3.253, 12.783], [7.602, 0.834, 10.542], [0.179, 8.973, 5.936], [4.008, 6.889, 5.1], [3.392, 2.081, 8.388], [5.607, 4.732, 5.47], [1.636, 2.642, 11.411], [7.649, 8.38, 6.275], [3.836, 6.4, 8.243], [9.908, 4.815, 5.964], [5.872, 1.86, 5.82], [7.127, 7.084, 13.95], [5.21, 6.528, 7.392], [0.818, 9.047, 10.383], [8.357, 1.341, 12.014], [7.77, 8.082, 7.885], [5.094, 6.897, 10.697], [8.918, 6.95, 10.054], [9.162, 8.438, 5.637], [3.307, 0.58, 7.765], [7.79, 6.79, 8.912], [8.03, 8.171, 14.769], [2.025, 1.142, 11.752], [0.934, 4.253, 5.859], [2.788, 3.794, 11.547], [4.21, 3.451, 8.651], [8.281, 0.68, 9.125], [5.653, 7.854, 13.952], [0.792, 9.65, 8.956], [4.488, 8.686, 13.07], [0.987, 2.714, 5.237], [4.837, 3.382, 10.134], [1.383, 4.032, 7.388], [1.86, 5.415, 5.226], [4.829, 0.07, 7.514], [1.042, 2.87, 9.868], [9.71, 0.089, 9.022], [2.594, 0.757, 6.31], [7.766, 3.491, 6.306], [9.137, 3.612, 14.096], [0.278, 0.039, 5.43], [2.464, 6.873, 5.696], [4.915, 8.241, 11.547], [0.528, 1.597, 7.619], [9.078, 6.844, 11.717], [1.073, 1.298, 6.089], [7.946, 3.036, 16.338], [2.725, 2.934, 18.84], [8.625, 5.042, 19.585], [2.473, 8.574, 23.318], [1.002, 8.577, 21.925], [5.366, 3.232, 15.915], [8.973, 8.585, 21.718], [2.474, 1.572, 23.318], [8.814, 8.662, 19.598], [10.065, 10.313, 20.196], [7.608, 8.36, 17.749], [1.327, 10.325, 23.739], [7.985, 0.056, 16.367], [2.474, 5.07, 23.316], [10.39, 3.323, 22.203], [2.746, 0.015, 19.138], [7.727, 5.076, 23.302], [3.772, 6.823, 23.688], [5.136, 6.824, 22.213], [4.012, 1.495, 19.579], [3.77, 10.323, 23.693], [0.556, 3.505, 16.305], [10.163, 8.747, 18.108], [5.083, 4.914, 18.202], [8.973, 1.574, 21.72], [10.198, 1.743, 18.022], [1.005, 5.073, 21.92], [5.134, 10.324, 22.215], [3.72, 4.867, 19.596], [5.308, 6.848, 16.439], [5.034, 10.282, 20.17], [4.875, 3.297, 20.194], [3.719, 8.578, 21.732], [9.59, 0.412, 12.3], [10.25, 6.962, 20.011], [7.761, 3.193, 19.306], [5.552, 1.536, 18.171], [6.249, 8.575, 21.919], [5.138, 3.323, 22.212], [0.87, 3.481, 18.297], [10.252, 3.351, 20.084], [6.251, 1.572, 21.926], [7.519, 5.288, 17.715], [10.392, 6.824, 22.201], [3.624, 8.834, 19.605], [9.024, 6.828, 23.671], [6.581, 10.322, 23.737], [7.726, 8.576, 23.304], [8.977, 5.076, 21.718], [6.112, 6.77, 18.224], [1.326, 3.324, 23.739], [9.022, 10.327, 23.681], [3.723, 1.571, 21.732], [5.069, 8.691, 18.228], [9.341, 8.812, 16.263], [2.49, 7.915, 18.079], [7.728, 1.573, 23.308], [10.388, 10.327, 22.205], [3.771, 3.32, 23.688], [6.404, 10.182, 17.766], [9.058, 1.514, 19.644], [6.251, 5.076, 21.918], [6.582, 3.328, 23.734], [1.329, 6.822, 23.734], [4.636, 6.768, 19.952], [9.022, 3.326, 23.674], [0.726, 6.936, 18.206], [3.723, 5.07, 21.732], [6.354, 3.404, 17.606], [1.005, 1.575, 21.923], [6.583, 6.826, 23.732], [7.758, -0.005, 19.274], [9.696, 1.686, 15.846], [4.918, 10.216, 13.186], [1.957, 5.337, 18.741], [7.567, 7.078, 12.361], [10.376, 7.002, 16.298], [0.828, 9.58, 12.572], [9.183, 5.041, 16.03], [0.589, 3.216, 12.499], [4.645, 0.622, 10.814], [6.728, 10.094, 14.464], [3.066, 2.377, 14.793], [7.628, 6.818, 19.809], [3.868, 8.294, 16.179], [10.441, 10.052, 15.197], [5.272, 10.046, 16.056], [8.657, 2.891, 11.598], [10.036, 5.112, 18.153], [6.688, 3.462, 14.272]]}, "run_times": ["melt and quench of 2 cells with the learned potential PET-MAD, 64 runs (162 atoms): 2,958 to 5,435 s each on 4 vCPUs (AMD EPYC, Intel Xeon).", "r²SCAN relaxation in VASP, 127 runs (162 atoms): 1,085 to 6,194 s each on 16 vCPUs (AMD EPYC, Intel Xeon).", "HSE06 single point in VASP, 4 runs (162 atoms): 1,265 to 1,934 s each on 16 vCPUs (AMD EPYC, Intel Xeon)."]}